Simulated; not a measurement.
{"stack": "amorphous SiO₂ on amorphous InGaZnO₄ (model 2)", "model": "The clean cell has 245 atoms and is 11.0 × 11.0 Å in the plane. It repeats 14 Å of amorphous InGaZnO₄ and 13 Å of amorphous SiO₂, with no vacuum. The periodic stack has 14 Å of amorphous InGaZnO₄ and 13 Å of amorphous SiO₂, with two abrupt interfaces and no hydrogen. Both glasses were melted and quenched together, with walls to keep their cations from mixing, on the learned potential NEP89, and then annealed on the learned potential PET-MAD, while a restraint kept the layers from polarising along the normal. This one was chosen from 8 that r²SCAN relaxed, by their energies, gaps, built-in fields and odd coordinations. r²SCAN aged it by keeping whichever of 280 local disturbances lowered it, and relaxed its atoms and its period at a fixed area. It is one model of many possible local structures.", "method": "Plane-wave PAW DFT, with waves that fade out about a cutoff of 510 eV and end at 561, the one k-point (¼, ¼, ¼) and 0.01 eV of Gaussian smearing. The meta-GGA r²SCAN and the screened hybrid HSE06 each relaxed all the atoms, at a fixed lattice. A layer's band edges are calculated apart, in the same functional on a k-mesh, and lined up by the potential at its inner atoms. They are the bulk material's, and lack a thin layer's confinement, though a monolayer's are those of the lone sheet. A crystal's have r²SCAN's shift from spin–orbit coupling, which nothing else has, and a glass's lie in the tails of its bands. The edges of amorphous InGaZnO₄ are the mean highest filled and lowest empty levels of 6 bulk cells of about 100 atoms. They lie in its bands' tails, lack spin–orbit coupling, and in HSE06 scatter by 0.07 and 0.04 eV. Learned potentials quenched those cells, which were picked from more for a low energy and a wide gap, and DFT relaxed them. The edges of amorphous SiO₂ are the mean highest filled and lowest empty levels of 6 bulk cells of about 110 atoms, less any on an atom that lacks a bond. They lie in its bands' tails, lack spin–orbit coupling, and in HSE06 scatter by 0.03 and 0.02 eV. Learned potentials quenched those cells, which were picked from more for a low energy and a wide gap, and DFT relaxed them.", "known_errors": "Against 36 measured valence offsets at insulators, HSE06 was 0.73 eV off on average (36% of their size), mostly too low. That missed our marks, but beat predicting no change between like cases. Against 21 measured barriers for electrons, counted from either edge of the channel, HSE06 was 0.62 eV off on average (19% of their size). That missed our marks, but beat predicting no change between like cases. Laboratories differ by over 1 eV on several of these pairs, and many samples have an interlayer that these stacks lack. This stack's HSE06 barrier for holes from amorphous InGaZnO₄ into amorphous SiO₂, as a mean over its interfaces, is 0.48 eV (30%) under one laboratory's measurement. So small an interface with a glass has a dipole of its own: over the unstrained models of SiO₂ on Si(001), HSE06's barrier for holes runs from 3.4 to 4.1 eV, a range of 18%.", "band_offsets": [{"at": "interface 1, amorphous InGaZnO₄ under amorphous SiO₂", "from": "amorphous InGaZnO₄", "into": "amorphous SiO₂", "barrier for holes, eV": {"HSE06": 1.47, "HISS": 1.63, "TASK": 1.7, "r²SCAN": 1.45}, "barrier for electrons, eV": {"HSE06": 3.38, "HISS": 3.36, "TASK": 4.33, "r²SCAN": 3.4}}, {"at": "interface 2, amorphous InGaZnO₄ over amorphous SiO₂", "from": "amorphous InGaZnO₄", "into": "amorphous SiO₂", "barrier for holes, eV": {"HSE06": 0.73, "HISS": 0.87, "TASK": 0.93, "r²SCAN": 0.7}, "barrier for electrons, eV": {"HSE06": 4.12, "HISS": 4.12, "TASK": 5.09, "r²SCAN": 4.15}}], "layers": [{"material": "amorphous InGaZnO₄", "heights_angstrom": [0.0, 14.0], "bulk_gap_eV": {"HSE06": 2.62, "HISS": 3.55, "TASK": 2.47, "r²SCAN": 1.51}, "HSE06's slope of an electron's energy along z, eV/nm, by a fit that is drawn towards zero where the sites scatter": 0.04}, {"material": "amorphous SiO₂", "heights_angstrom": [14.0, 26.7], "bulk_gap_eV": {"HSE06": 7.47, "HISS": 8.54, "TASK": 8.5, "r²SCAN": 6.36}, "HSE06's slope of an electron's energy along z, eV/nm, by a fit that is drawn towards zero where the sites scatter": 0.54}], "this_cell's_own_gap_at_its_k_point_eV": {"HSE06": 3.44, "HISS": 4.31, "TASK": 3.19, "r²SCAN": 2.25}, "structure_in_HSE06": {"lattice_angstrom": [[11.0, 0.0, 0.0], [0.0, 11.0, 0.0], [0.0, 0.0, 26.714]], "symbols": ["Ga", "Ga", "Ga", "Ga", "Ga", "Ga", "Ga", "Ga", "Ga", "Ga", "Ga", "Ga", "Ga", "Ga", "Ga", "Ga", "Ga", "Ga", "Ga", "Ga", "In", "In", "In", "In", "In", "In", "In", "In", "In", "In", "In", "In", "In", "In", "In", "In", "In", "In", "In", "In", "Zn", "Zn", "Zn", "Zn", "Zn", "Zn", "Zn", "Zn", "Zn", "Zn", "Zn", "Zn", "Zn", "Zn", "Zn", "Zn", "Zn", "Zn", "Zn", "Zn", "O", "O", "O", "O", "O", "O", "O", "O", "O", "O", "O", "O", "O", "O", "O", "O", "O", "O", "O", "O", "O", "O", "O", "O", "O", "O", "O", "O", "O", "O", "O", "O", "O", "O", "O", "O", "O", "O", "O", "O", "O", "O", "O", "O", "O", "O", "O", "O", "O", "O", "O", "O", "O", "O", "O", "O", "O", "O", "O", "O", "O", "O", "O", "O", "O", "O", "O", "O", "O", "O", "O", "O", "O", "O", "O", "O", "O", "O", "O", "O", "Si", "Si", "Si", "Si", "Si", "Si", "Si", "Si", "Si", "Si", "Si", "Si", "Si", "Si", "Si", "Si", "Si", "Si", "Si", "Si", "Si", "Si", "Si", "Si", "Si", "Si", "Si", "Si", "Si", "Si", "Si", "Si", "Si", "Si", "Si", "O", "O", "O", "O", "O", "O", "O", "O", "O", "O", "O", "O", "O", "O", "O", "O", "O", "O", "O", "O", "O", "O", "O", "O", "O", "O", "O", "O", "O", "O", "O", "O", "O", "O", "O", "O", "O", "O", "O", "O", "O", "O", "O", "O", "O", "O", "O", "O", "O", "O", "O", "O", "O", "O", "O", "O", "O", "O", "O", "O", "O", "O", "O", "O", "O", "O", "O", "O", "O", "O"], "positions_angstrom": [[9.05, 8.84, 7.58], [8.5, 5.99, 3.8], [7.74, 5.8, 7.32], [1.09, 9.5, 6.46], [8.6, 2.71, 9.81], [2.74, 3.9, 11.69], [0.88, 1.52, 7.41], [7.36, 0.68, 4.43], [2.54, 10.54, 1.11], [5.74, 5.16, 5.33], [0.64, 7.83, 9.23], [8.69, 6.2, 9.82], [2.77, 3.65, 6.14], [1.64, 8.6, 3.64], [2.95, 5.98, 8.37], [3.72, 7.73, 5.46], [3.67, 7.08, 11.15], [4.56, 10.28, 3.49], [5.64, 4.67, 9.92], [0.68, 2.0, 10.54], [5.75, 6.67, 2.6], [11.0, 9.04, 0.08], [1.55, 10.11, 11.75], [9.63, 7.96, 12.25], [0.25, 6.36, 6.11], [0.09, 3.64, 3.84], [4.31, 0.08, 6.53], [3.46, 5.09, 14.28], [7.61, 0.41, 12.44], [3.54, 9.71, 9.18], [8.34, 5.69, 0.05], [5.28, 1.37, 10.41], [6.66, 6.43, 12.77], [4.36, 9.64, 12.75], [8.51, 9.24, 2.27], [0.96, 2.11, 13.89], [2.87, 5.28, 3.21], [9.01, 3.25, 6.39], [7.9, 3.43, 2.59], [7.02, 8.98, 10.3], [2.33, 2.59, 1.73], [9.01, 1.15, 0.21], [10.7, 3.51, 0.62], [6.91, 3.4, 12.68], [1.91, 0.83, 4.27], [10.09, 0.12, 5.14], [5.88, 0.1, 0.94], [3.32, 2.53, 8.88], [4.8, 2.42, 4.03], [2.68, 7.58, 1.23], [6.88, 8.69, 5.12], [9.81, 10.58, 10.03], [10.73, 6.54, 2.33], [10.56, 0.76, 2.43], [5.55, 7.75, 7.5], [10.57, 4.68, 11.92], [7.85, 0.39, 7.29], [1.44, 7.04, 13.19], [10.92, 4.54, 8.6], [6.16, 2.7, 7.28], [2.37, 2.39, 26.25], [7.34, 3.84, 20.12], [2.34, 1.84, 6.28], [1.39, 1.23, 24.03], [7.05, 4.23, 6.41], [4.56, 3.68, 5.59], [3.93, 9.9, 24.36], [9.05, 5.33, 2.06], [6.35, 10.2, 3.78], [6.6, 2.03, 3.39], [10.86, 3.03, 7.38], [3.86, 0.64, 4.51], [10.08, 6.7, 4.41], [3.98, 6.27, 1.72], [9.95, 1.52, 10.19], [10.75, 6.32, 12.84], [10.3, 7.09, 10.24], [5.27, 7.87, 11.89], [8.14, 7.58, 13.83], [8.21, 7.4, 8.34], [1.47, 9.18, 1.81], [6.08, 10.65, 11.29], [1.54, 10.83, 26.27], [9.15, 4.06, 4.38], [8.62, 1.35, 5.65], [9.48, 4.4, 10.13], [0.15, 0.06, 15.0], [8.31, 9.57, 6.11], [2.81, 4.14, 7.9], [8.94, 0.67, 13.87], [0.98, 10.5, 20.63], [1.32, 7.15, 26.6], [7.87, 9.72, 23.71], [6.82, 9.44, 0.91], [10.55, 6.17, 18.16], [8.05, 2.28, 8.13], [2.99, 9.44, 19.44], [5.57, 10.48, 14.17], [0.28, 9.06, 13.3], [7.53, 5.61, 24.88], [7.22, 3.89, 0.53], [7.95, 2.39, 18.01], [3.53, 9.07, 0.13], [9.17, 0.75, 16.51], [4.4, 0.63, 8.6], [5.92, 4.76, 11.75], [5.4, 3.08, 9.01], [3.22, 7.36, 24.8], [9.55, 5.32, 7.09], [10.87, 8.35, 7.44], [1.64, 1.48, 9.09], [0.94, 6.01, 24.29], [2.98, 5.67, 12.26], [7.37, 5.46, 22.22], [1.55, 4.67, 5.09], [1.42, 3.17, 19.27], [10.05, 1.52, 22.94], [2.54, 7.5, 17.63], [1.04, 6.11, 8.17], [2.62, 3.41, 13.47], [4.23, 0.03, 1.8], [7.85, 7.15, 11.18], [0.47, 3.49, 24.23], [10.21, 4.91, 26.04], [2.78, 4.97, 25.9], [3.7, 2.65, 10.86], [7.17, 5.27, 9.07], [1.43, 8.91, 15.75], [3.53, 8.78, 3.73], [1.14, 7.52, 19.77], [1.04, 3.79, 10.91], [7.72, 9.05, 20.96], [6.64, 6.73, 6.14], [1.64, 2.45, 15.74], [1.51, 6.84, 2.94], [6.59, 1.13, 16.04], [6.95, 1.4, 0.13], [5.68, 9.88, 22.31], [0.98, 4.08, 2.03], [0.77, 0.78, 18.41], [6.76, 8.22, 26.55], [1.21, 1.28, 25.66], [2.04, 1.76, 18.79], [5.29, 7.23, 15.72], [3.8, 5.45, 20.16], [2.06, 6.38, 25.39], [9.41, 0.59, 21.79], [3.46, 3.53, 25.7], [9.51, 10.95, 15.16], [6.49, 4.44, 21.37], [2.51, 7.77, 16.05], [10.86, 6.54, 19.71], [4.65, 4.74, 17.43], [5.61, 0.98, 14.75], [7.27, 10.01, 22.22], [7.98, 1.83, 16.5], [9.17, 4.08, 14.59], [1.12, 9.85, 14.48], [10.78, 4.9, 24.5], [7.39, 3.8, 18.52], [6.35, 2.86, 26.37], [8.26, 5.87, 23.5], [0.47, 2.27, 23.19], [9.4, 5.81, 17.09], [4.42, 10.6, 23.0], [4.01, 8.66, 25.37], [9.31, 8.99, 20.6], [3.17, 2.41, 16.14], [2.58, 10.59, 20.52], [2.58, 7.91, 19.19], [1.27, 3.99, 20.66], [10.88, 0.05, 19.56], [5.3, 2.62, 23.61], [8.16, 8.09, 15.37], [8.88, 8.64, 24.39], [10.79, 1.84, 26.19], [8.31, 3.0, 15.45], [4.45, 6.28, 4.43], [5.03, 9.02, 5.98], [2.16, 6.5, 15.08], [8.7, 9.75, 11.53], [3.65, 4.82, 18.66], [2.67, 8.25, 12.28], [4.02, 8.23, 15.62], [5.93, 3.89, 17.84], [8.07, 4.73, 13.56], [0.92, 10.02, 4.62], [8.93, 10.82, 3.54], [1.63, 0.87, 2.15], [1.0, 2.87, 21.79], [2.55, 7.75, 9.55], [2.42, 10.48, 13.8], [3.18, 1.95, 17.67], [3.65, 7.04, 20.01], [5.09, 6.22, 16.96], [8.82, 7.39, 23.37], [5.26, 5.25, 20.75], [8.17, 8.15, 25.79], [3.95, 3.36, 24.17], [9.94, 1.13, 20.35], [6.45, 2.8, 24.75], [4.15, 5.77, 9.82], [9.89, 9.77, 19.25], [9.86, 4.99, 15.76], [8.99, 9.46, 15.37], [10.32, 9.14, 24.86], [3.87, 3.99, 16.16], [11.0, 11.0, 6.92], [9.75, 10.56, 0.99], [8.83, 7.19, 16.51], [4.87, 1.1, 23.36], [0.48, 9.58, 10.05], [9.7, 7.43, 20.43], [8.37, 10.12, 8.79], [5.42, 8.75, 9.07], [9.63, 4.99, 23.4], [6.72, 6.87, 0.74], [4.16, 1.54, 15.24], [3.51, 3.36, 2.98], [0.13, 5.14, 20.49], [0.91, 1.1, 12.11], [3.46, 10.56, 11.06], [4.75, 3.16, 26.66], [6.19, 1.83, 13.49], [7.47, 7.65, 3.45], [3.22, 10.45, 21.96], [9.78, 7.86, 1.35], [0.15, 1.66, 4.22], [9.84, 9.98, 21.83], [3.95, 6.7, 7.04], [6.76, 5.08, 3.65], [5.87, 3.25, 22.25], [10.33, 3.45, 13.62], [7.35, 2.17, 11.1], [2.66, 4.74, 21.03], [9.49, 2.39, 1.75], [8.26, 5.03, 17.93], [6.16, 0.97, 6.26], [1.79, 7.8, 5.55], [5.59, 8.3, 25.47], [5.27, 6.22, 14.42], [7.8, 0.53, 21.9], [6.59, 8.15, 15.81], [2.91, 1.07, 19.96], [2.69, 9.9, 7.27]]}, "run_times": ["r²SCAN relaxation (245 atoms): 64 s on 16 vCPUs (AMD EPYC).", "r²SCAN single point with a search for lower states in the DFT code (245 atoms): 119 s on 16 vCPUs (AMD EPYC).", "HSE06 relaxation (245 atoms): 499 s on 16 vCPUs (AMD EPYC).", "HSE06 single point with a search for lower states in the DFT code (245 atoms): 36 s on one H200.", "HISS single point with a search for lower states in the DFT code (245 atoms): 61 s on one H200.", "TASK single point with a search for lower states in the DFT code (245 atoms): 170 s on 16 vCPUs (AMD EPYC)."]}